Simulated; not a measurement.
{"property": "capture of carriers at a defect's level", "host": "bixbyite In₂O₃", "formula": "In2O3", "space_group": "Ia-3", "defect": "W on a site of In next to a vacancy of In", "symbol": "W_In–v_In", "level": "(+2/+1)", "method": "Every value is calculated by DFT, and not measured, in a plane-wave PAW program. The cell has 160 sites, on r²SCAN's lattice. Each charge's start came from a search of many sites, shapes and spins in r²SCAN and HSE06, on an earlier build. HSE06 relaxed those starts. To find two states that a downhill path joins, one charge's structure is then given the other charge and relaxed. There is no spin–orbit coupling, dispersion term, vibrational entropy or narrowing of the gap by vibrations.", "no_result_in_HSE06": "When the lowest W_In–v_In(+2) was given an electron, a carrier stayed spread over the cell as it relaxed. When the lowest W_In–v_In(+1) was given a hole, it relaxed to a state 2.05 eV above the lowest W_In–v_In(+2), which lies on site 2 of In's 2 kinds (6 O at a mean 2.19 Å in the crystal) and site 2 of In's 2 kinds (6 O at a mean 2.19 Å in the crystal). No two localised states with their level in the gap were obtained. So it has no curves, which doesn't show that the real defect lacks this level.", "run_times": ["HSE06 relaxation and search for lower electronic states in the DFT code, 4 runs (159 atoms): 23 to 62 s each on one H100."]}